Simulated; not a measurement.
{"formula": "Sc2NiCu", "space_group": "P4/mmm", "property": "optical response and colour of a metal", "method": {"name": "r²SCAN", "program": "dft", "known_error": "In our tests on 21 metals, its reflectance near 633 nm missed the measured one by 4 percentage points in the median, but by 19 to 28 in copper, TiN and AuAl₂, and in an earlier test by 38 in VN."}, "notes": ["The spectrum is that of independent particles, without local fields or spin–orbit coupling. The free electrons' damping isn't calculated, but taken as 0.1 eV. The transitions between bands are smeared by 0.1 eV, and their lifetimes, which would smooth peaks and dips, are left out.", "A reflectance is a flat surface's at normal incidence, and the colour is that of its mirror reflection in daylight. They and ε are means over polarisations. The film is free-standing and has that mean ε, and the sunlight is AM1.5G. The sphere is far smaller than the wavelength, and a value for a range is a mean over photon energy. The dip is the lowest clear local minimum from 390 to 750 nm, and its place is only rough.", "r²SCAN puts the filled d bands of Cu too high, so any transitions from them begin too low, in a true metal by some tenths of an eV.", "The lowest plasmon is taken as the first energy at which ε₁ rises through zero with an ε₂ under 2, or under 5 if that zero is sharp. The strongest peak of energy loss can lie far higher. Over 8 eV ε₁ often grazes zero, so the plasmon can be many eV wide, and another zero could have counted. Its energy hasn't been tested against measurement."], "values": {"unscreened_plasma_energy_of_free_electrons_eV": 6.12, "least_unscreened_plasma_energy_over_polarisations_eV": 5.99, "polarisation_of_plasmon_and_onset": "none, as they are those of the mean ε", "lowest_plasmon_eV": 13.23, "interband_onset_eV": null, "reflectance_percent": {"450 nm": 34, "550 nm": 33, "633 nm": 37, "650 nm": 39}, "permittivity_at_633_nm": {"ε1": -0.64, "ε2": 6.0}, "dip_in_reflectance": {"wavelength_nm": 570, "reflectance_percent": 32}, "interband_ε2": {"0.5 eV": 33, "0.75 eV": 15, "1 eV": 11, "1.25 eV": 7.3, "1.5 eV": 4.9, "2 eV": 5.7, "3 eV": 8.2, "5 eV": 8.5}, "plasmonic_quality_−ε1/ε2_at_633_nm": 0.11, "colour_CIELAB": {"L*": 65, "a*": 0, "b*": 0, "C*": 0}, "sunlight_absorbed_by_an_opaque_piece_percent": 40, "daylight_through_a_10_nm_film_percent": 49, "width_of_hyperbolic_range_eV": 0.0, "absorption_of_a_small_sphere_in_water_um2_per_um3": {"400 to 700 nm": 24, "700 to 1350 nm": 10}, "mean_interband_ε2_from_800_to_2500_nm": 12}, "structure": {"cell": {"a": 3.186, "c": 6.408}, "sites": [["Sc", "2g", 0, 0, 0.2417], ["Ni", "1c", 0.5, 0.5, 0], ["Cu", "1d", 0.5, 0.5, 0.5]], "relaxed_in": "r²SCAN", "starting_structure": "a calculated one from the Alexandria database"}, "ground_state": {"method": "r²SCAN", "program": "dft", "energy_above_hull_meV_per_atom": 3, "magnetic_order": "none"}, "notes_on_the_results": {"notes": ["The free electrons' plasma energy is 6.12 eV (6.2 across c and 6.0 along c). The mean ε₁ first rises through zero at 2.01 eV, but with an ε₂ of 6.2 that is too damped to count as a plasmon. The lowest zero that is sharp, or has little loss, is the plasmon at 13.23 eV.", "Up to 8 eV, the mean ε₂ of the transitions between bands has a local peak of 12 at 4.1 eV. It is already over 1 at 0.3 eV, the lowest energy that is looked at, so no onset is given. A clear window, in which it stays under 1 just above the plasmon, is looked for only where the plasmon lies under 5 eV.", "At 633 nm, by axis, ε is 0.11 + 6.0i across c and −2.2 + 6.1i along c. Depending on the polarisation, it reflects 33% across c and 43% along c, a contrast of 10 points.", "Between 0.5 and 5 eV, a small sphere of it in water absorbs with its most prominent peak at 1.76 eV, where its cross-section for each volume is 35 μm² per μm³ and ε is −3.3 + 4.9i for the polarisation that absorbs most. By 5 eV that cross-section has risen further, to 58. The sphere's plasmon needs ε₁ near −3.5 and a small ε₂.", "From 1.96 eV to 2.11 eV, ε₁ is negative for one polarisation and positive for another, and that is the widest of several such stretches. But to count as hyperbolic it has to be larger in size than ε₂ in both, and no such range is 0.05 eV wide. Within that stretch it comes nearest at 2.04 eV, where ε is 1.1 + 6.4i across c and −1.0 + 6.0i along c."]}, "run_times": {"this_property": ["r²SCAN single point with independent-particle optics (4 atoms, 968 k-points, 484-point k-mesh for the optics, 68 bands, k·p interpolation between the k-points): 25 s on 4 vCPUs (AMD EPYC)."]}}